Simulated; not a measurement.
{"formula": "Nb2C", "space_group": "P-3m1", "property": "Bader charges", "method": {"name": "r²SCAN, with Bader's analysis of the density", "program": "our DFT code", "known_error": "In our tests on over 100 crystals, our DFT code's and VASP's mean charges of an element differed by 0.01 e in the median, and by about 0.3 e at most, in perchlorates, where our DFT code's match a calculation with all the electrons."}, "notes": ["A Bader charge is not an oxidation state: in a salt it's usually smaller, and in an alloy it also counts how the atoms share the space.", "Our own script averages the atoms' charges, and gives any maximum of the density on a bond between two like atoms of a non-metal or metalloid to those atoms.", "Electrons between the atoms, as in an electride, count as an atom's unless the density has a maximum there.", "The remaining notes are on the crystal's structure and ground state.", "A real form can lie above another if it is made at high pressure or temperature. DFT can also misrank two forms, as r²SCAN puts rutile above anatase, and hcp Co above bcc."], "caution": "The crystal's structure or ground state is in some doubt; see the notes after the results.", "structure": {"cell": {"a": 3.133, "c": 4.983}, "sites": [["Nb", "2d", "1/3", "2/3", 0.2504], ["C", "1a", 0, 0, 0]], "relaxed_in": "r²SCAN", "starting_structure": "a calculated one from the Materials Project"}, "values": {"mean_charges_e": {"Nb": 0.93, "C": -1.87}, "mean_basin_volumes_Å3": {"Nb": 15.5, "C": 11.3}}, "ground_state": {"method": "r²SCAN", "program": "our DFT code", "energy_above_hull_meV_per_atom": 11, "magnetic_order": "none"}, "notes_on_the_results": {"notes": ["The remaining notes are on the crystal's structure and ground state.", "The crystal lies 11 meV per atom above another structure of this formula, one from the Materials Project in space group Pnma."]}, "run_times": {"this_property": ["Our DFT code, r²SCAN single point with Bader charges (3 atoms, 6,048 k-points): 6 s on 4 vCPUs (AMD EPYC)."]}}